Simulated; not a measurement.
{"material": "amorphous SiO₂/largely crystalline HfO₂ with an oxide layer of 75% Dy and 25% Sm", "family": "dipole layers between amorphous silica and largely crystalline hafnia", "design": {"dopant": "Dy", "codopant": "Sm", "share": 25}, "added_cations_1e14_per_cm2": {"Dy": 5.44, "Sm": 1.81}, "method": "Learned potentials made this structure. NEP89 quenched the two films, and PET-MAD relaxed them, and then, with every mass set to 25 u, melted the middle of the stack at 5000 K, held it at 3200 K for 4.5 ps, cooled it to 1400 K in 9 ps and then to 100 K, and relaxed it. r²SCAN in our DFT code at 500 eV (PAW, Γ point, dipole correction) then relaxed it for up to 12 steps, towards 0.12 eV/Å. Atoms tagged 0 stayed where the potentials put them, and those tagged 2 moved as one body. The undoped stacks' and crystalline oxides' values were calculated beforehand in our DFT code, with the same PAW files. A threshold shift is the vacuum step of a blank, which is the same stack with a layer of HfO₂, less this stack's. The learned potential is poor for open 4f shells, so it melted Y in place of Dy, and only the DFT relaxation tells the two apart. There Dy is trivalent, with its 4f electrons held in the core, so their levels are left out of the gap. The learned potential is poor for open 4f shells, so it melted Y in place of Sm, and only the DFT relaxation tells the two apart. There Sm is trivalent, with its 4f electrons held in the core, so their levels are left out of the gap.", "check_against_measurements": "This method missed its check: for six elements, differences between mean shifts were 0.32 V off, where 0.25 was allowed and predicting no change gives 0.44. That supports a large change's direction, and not its size. The other quantities are unchecked. Measured with Dy alone, in other stacks: about −0.25 V from a 1 nm cap, of which an unknown share reached the interface (Van Elshocht et al., Journal of Vacuum Science and Technology B 27, 209, 2009). No measured shift was compared for Sm.", "limits": "There is no silicon channel, gate metal or fixed charge, and the layer was put at the interface by hand. The potentials have no explicit long-range electrostatics. PET-MAD's energies favour large dipoles more than r²SCAN's do, so it probably exaggerates differences between layers. The slab's free faces can set its gap. The melt's height is fixed by an assumed volume for each oxide, which the added thickness mostly repeats.", "note": "This is one small glass. Its step scatters from glass to glass by 0.6 to 1.2 V, depending on the layer, so only the mean of many is a prediction. A state's shares are as our DFT code divides it among the atoms, and another division would give other shares.", "caution": "Some of these results are doubtful; see the notes after them.", "zero_of_the_shifts": "The blank only adds HfO₂ to HfO₂, which should shift nothing, yet its vacuum step lies 0.26 ± 0.05 V from that of the stack with no layer, for an unknown cause. So the zero of these shifts is unsure by about that much, and those from the blank were mostly more negative than the measured ones.", "threshold_shift_of_all_cells_V": {"mean": -0.396, "standard_error": 0.062, "cells": 128, "mean_from_the_stack_with_no_layer": -0.131}, "r2SCAN": {"vacuum_step_hafnia_less_silica_eV": -1.546, "slab_gap_eV": 3.109, "highest_filled_state_shares": {"O": 0.95, "Si": 0.04, "Hf": 0.0, "Sm": 0.0, "Dy": 0.01}, "lowest_empty_state_shares": {"O": 0.43, "Si": 0.0, "Hf": 0.57, "Sm": 0.0, "Dy": 0.0}, "threshold_shift_V": -0.072, "largest_force_left_eV_per_angstrom": 0.09, "dopants": {"Dy": {"effective_coordination_number": 5.67, "oxygen_bond_angstrom": 2.276, "share_of_its_oxygens_on_Si": 0.47, "share_of_its_oxygens_on_Hf": 0.62}, "Sm": {"effective_coordination_number": 6.38, "oxygen_bond_angstrom": 2.329, "share_of_its_oxygens_on_Si": 0.15, "share_of_its_oxygens_on_Hf": 0.77}}, "Si_O_Si_bridges": 42, "oxygens_on_one_Si": 12, "O_O_bonds": 0}, "structure_from_the_learned_potentials": {"cell_angstrom": [10.5, 10.5, 30.0], "elements": "O O O O O O Si Si O Si Si O Si Si O O O Si O O O O O Si O Si O O O O O O Si O O Si Si Si O Si O O O O Si O O O Si O O Si Si Si O Si O O O Si O Si O O O Si O O O Si O O O Hf O Hf O O Hf O O O O O Hf Hf O O O O O O Hf O Hf O O O O Hf O O O O O O Hf Hf Hf Hf O O Hf O O O Hf Hf O O O Hf O O O Hf Hf Hf O Hf O O O Hf Hf O O Hf O O O O O Hf O O O Sm O Dy Dy O Dy O Dy O O O Dy O O O Dy Sm", "tags": "01001011010111000000111110000110010111011001010100001110001000111111111121122112221212221211211211112221111212112222212221212222212112111211211111111111111111111111", "positions_angstrom": [[6.141, 8.973, 7.744], [8.464, 2.347, 13.772], [9.391, 1.949, 9.504], [10.166, 5.298, 6.698], [1.087, 7.793, 10.316], [6.963, 2.756, 8.857], [8.336, 3.222, 9.663], [9.056, 8.616, 15.355], [1.742, 6.793, 5.926], [4.799, 9.07, 10.89], [8.683, 5.002, 7.304], [9.014, 0.153, 11.638], [7.586, 3.229, 12.753], [3.589, 5.688, 14.543], [5.403, 3.307, 6.899], [3.148, 7.397, 8.103], [1.824, 9.548, 8.428], [3.17, 6.574, 6.698], [3.683, 3.306, 8.877], [4.172, 9.455, 9.494], [5.578, 10.444, 11.382], [7.505, 4.578, 13.681], [9.712, 8.03, 12.017], [3.541, 3.526, 10.51], [1.638, 7.819, 13.038], [0.199, 6.823, 6.449], [8.494, 9.266, 7.02], [4.538, 7.1, 5.97], [6.724, 8.22, 5.449], [4.104, 2.138, 11.115], [3.632, 9.004, 12.0], [7.877, 6.436, 7.083], [0.592, 8.653, 9.014], [0.62, 5.736, 11.972], [10.077, 9.801, 9.498], [9.038, 0.407, 9.986], [0.65, 7.337, 11.816], [3.356, 0.376, 14.672], [7.638, 0.006, 9.259], [8.74, 9.232, 12.532], [10.179, 4.802, 16.993], [3.407, 5.007, 6.95], [8.854, 4.558, 8.878], [4.157, 6.967, 13.616], [5.357, 8.448, 6.388], [6.758, 5.67, 11.264], [4.016, 9.436, 6.73], [3.064, 6.357, 15.962], [8.147, 7.855, 6.238], [7.968, 3.675, 6.619], [6.979, 1.038, 6.911], [7.304, 10.127, 7.732], [1.42, 4.407, 12.494], [5.464, 5.877, 10.372], [1.831, 0.919, 14.667], [4.506, 4.257, 7.866], [0.11, 7.644, 7.851], [5.345, 5.358, 8.779], [7.264, 8.685, 12.535], [3.329, 9.028, 8.178], [9.567, 7.525, 5.47], [6.842, 2.643, 7.247], [8.218, 3.384, 11.256], [6.212, 2.378, 12.541], [4.274, 0.994, 13.489], [5.074, 1.322, 12.106], [4.276, 4.909, 10.99], [5.272, 10.306, 19.242], [5.226, 7.511, 10.642], [3.165, 8.262, 13.318], [8.365, 7.328, 14.704], [2.542, 4.882, 13.637], [10.319, 3.588, 24.549], [1.548, 6.805, 20.484], [6.691, 5.203, 20.884], [10.317, 10.278, 23.024], [5.067, 9.16, 22.736], [10.328, 2.682, 20.662], [4.999, 6.683, 20.425], [5.066, 6.438, 22.537], [5.068, 3.908, 22.727], [6.815, 3.589, 24.546], [7.276, 2.082, 16.327], [8.567, 9.163, 22.731], [6.822, 4.007, 19.133], [6.817, 5.027, 23.017], [10.32, 6.394, 24.489], [10.315, 1.145, 24.5], [6.36, 7.473, 16.561], [1.566, 9.158, 22.732], [10.307, 7.888, 20.729], [3.286, 5.4, 20.876], [1.566, 7.686, 24.121], [3.286, 2.589, 20.625], [5.172, 6.108, 16.935], [8.568, 3.913, 22.735], [1.541, 8.282, 18.776], [8.467, 5.249, 19.084], [8.817, 7.921, 18.688], [4.947, 1.466, 20.322], [5.075, 1.187, 22.54], [8.567, 6.44, 22.534], [3.314, 8.834, 24.551], [6.848, 2.286, 20.596], [6.752, 7.782, 20.323], [3.318, 7.922, 20.744], [8.743, 0.987, 17.13], [1.567, 2.439, 24.125], [8.746, 1.54, 20.402], [5.066, 7.687, 24.124], [10.431, 8.235, 16.11], [8.263, 0.062, 19.062], [10.319, 5.025, 23.018], [3.318, 6.392, 24.493], [1.572, 6.435, 22.535], [10.315, 8.835, 24.548], [3.317, 10.272, 23.023], [8.553, 6.749, 20.404], [6.816, 6.395, 24.492], [6.817, 8.836, 24.549], [8.568, 1.193, 22.54], [1.607, 1.488, 20.36], [1.569, 3.906, 22.731], [3.307, 9.246, 14.579], [3.318, 3.586, 24.548], [3.318, 5.024, 23.018], [8.566, 7.69, 24.119], [5.069, 2.441, 24.122], [3.32, 1.144, 24.492], [10.219, 9.273, 19.1], [1.563, 1.186, 22.542], [3.191, 3.467, 16.895], [2.464, 0.521, 18.709], [6.817, 10.278, 23.024], [10.276, 4.205, 19.045], [10.361, 5.352, 20.838], [3.936, 0.868, 16.099], [8.568, 2.44, 24.126], [4.945, 4.969, 15.074], [0.064, 0.321, 17.852], [6.822, 1.146, 24.5], [10.396, 0.083, 20.753], [6.609, 4.541, 17.066], [3.424, 9.313, 19.263], [3.292, 0.05, 20.956], [10.029, 2.027, 15.931], [1.466, 5.584, 18.839], [8.522, 3.848, 15.657], [4.613, 7.766, 18.501], [10.359, 1.413, 13.769], [5.142, 2.752, 16.314], [0.478, 3.363, 13.21], [6.79, 8.826, 18.249], [1.318, 2.852, 18.76], [6.832, 6.668, 13.242], [5.194, 2.695, 18.678], [8.217, 9.651, 16.385], [5.112, 5.334, 18.878], [0.995, 6.574, 16.878], [8.652, 2.725, 18.641], [9.35, 9.694, 14.021], [2.066, 3.718, 11.157], [1.754, 1.671, 16.88], [3.212, 4.046, 18.994]]}, "structure_after_r2SCAN": {"cell_angstrom": [10.5, 10.5, 30.0], "elements": "O O O O O O Si Si O Si Si O Si Si O O O Si O O O O O Si O Si O O O O O O Si O O Si Si Si O Si O O O O Si O O O Si O O Si Si Si O Si O O O Si O Si O O O Si O O O Si O O O Hf O Hf O O Hf O O O O O Hf Hf O O O O O O Hf O Hf O O O O Hf O O O O O O Hf Hf Hf Hf O O Hf O O O Hf Hf O O O Hf O O O Hf Hf Hf O Hf O O O Hf Hf O O Hf O O O O O Hf O O O Sm O Dy Dy O Dy O Dy O O O Dy O O O Dy Sm", "tags": "01001011010111000000111110000110010111011001010100001110001000111111111121122112221212221211211211112221111212112222212221212222212112111211211111111111111111111111", "positions_angstrom": [[6.141, 8.973, 7.744], [8.166, 2.174, 13.555], [9.391, 1.949, 9.504], [10.166, 5.298, 6.698], [1.022, 7.724, 10.279], [6.963, 2.756, 8.857], [8.325, 3.219, 9.636], [8.897, 8.353, 15.179], [1.742, 6.793, 5.926], [4.589, 8.958, 10.923], [8.683, 5.002, 7.304], [8.88, 0.039, 11.605], [7.32, 3.149, 12.604], [3.195, 5.357, 14.181], [5.403, 3.307, 6.899], [3.148, 7.397, 8.103], [1.824, 9.548, 8.428], [3.17, 6.574, 6.698], [3.683, 3.306, 8.877], [4.172, 9.455, 9.494], [5.313, 10.318, 11.521], [7.202, 4.434, 13.594], [9.433, 7.899, 11.729], [3.397, 3.465, 10.462], [1.286, 7.584, 12.951], [0.199, 6.823, 6.449], [8.494, 9.266, 7.02], [4.538, 7.1, 5.97], [6.724, 8.22, 5.449], [3.724, 2.023, 11.156], [3.254, 8.844, 11.836], [7.877, 6.436, 7.083], [0.592, 8.653, 9.014], [0.214, 5.571, 11.715], [10.077, 9.801, 9.498], [9.029, 0.399, 9.968], [0.36, 7.168, 11.65], [3.061, 0.071, 14.485], [7.638, 0.006, 9.259], [8.538, 9.059, 12.409], [9.869, 4.433, 16.639], [3.407, 5.007, 6.95], [8.854, 4.558, 8.878], [3.78, 6.665, 13.325], [5.357, 8.448, 6.388], [6.639, 5.673, 11.327], [4.016, 9.436, 6.73], [2.695, 5.999, 15.625], [8.147, 7.855, 6.238], [7.968, 3.675, 6.619], [6.979, 1.038, 6.911], [7.304, 10.127, 7.732], [1.039, 4.216, 12.111], [5.364, 5.806, 10.405], [1.54, 0.566, 14.282], [4.506, 4.257, 7.866], [0.11, 7.644, 7.851], [5.345, 5.358, 8.779], [7.057, 8.565, 12.584], [3.329, 9.028, 8.178], [9.567, 7.525, 5.47], [6.842, 2.643, 7.247], [8.06, 3.386, 11.192], [5.926, 2.358, 12.339], [4.116, 0.958, 13.57], [4.796, 1.252, 12.09], [4.214, 4.769, 11.003], [4.868, 9.834, 18.81], [5.019, 7.417, 10.67], [2.842, 7.996, 13.116], [8.463, 6.962, 14.535], [2.071, 4.625, 13.336], [9.868, 3.11, 24.081], [1.144, 6.398, 20.048], [6.259, 4.737, 20.441], [9.866, 9.801, 22.556], [4.617, 8.683, 22.268], [9.868, 2.21, 20.23], [4.594, 6.248, 19.99], [4.616, 5.961, 22.069], [4.617, 3.431, 22.259], [6.365, 3.112, 24.079], [6.807, 1.618, 15.973], [8.116, 8.686, 22.263], [6.374, 3.526, 18.726], [6.366, 4.55, 22.549], [9.869, 5.917, 24.021], [9.864, 0.668, 24.033], [5.946, 7.004, 15.838], [1.116, 8.681, 22.264], [9.858, 7.437, 20.199], [2.851, 4.976, 20.446], [1.116, 7.209, 23.653], [2.815, 2.073, 20.201], [4.76, 5.705, 16.503], [8.118, 3.436, 22.267], [1.162, 7.829, 18.354], [8.02, 4.796, 18.619], [8.331, 7.448, 18.198], [4.493, 0.997, 19.87], [4.624, 0.71, 22.072], [8.117, 5.963, 22.066], [2.864, 8.357, 24.083], [6.413, 1.807, 20.142], [6.316, 7.342, 19.854], [2.939, 7.475, 20.248], [8.3, 0.624, 16.762], [1.117, 1.962, 23.658], [8.318, 1.031, 19.947], [4.616, 7.21, 23.656], [10.144, 8.158, 16.212], [7.753, -0.416, 18.613], [9.869, 4.548, 22.55], [2.867, 5.914, 24.025], [1.121, 5.958, 22.067], [9.865, 8.358, 24.08], [2.866, 9.795, 22.555], [8.111, 6.304, 19.928], [6.366, 5.918, 24.024], [6.367, 8.359, 24.082], [8.118, 0.716, 22.072], [1.113, 0.978, 19.882], [1.118, 3.429, 22.263], [3.136, 8.951, 14.376], [2.868, 3.108, 24.08], [2.868, 4.547, 22.55], [8.116, 7.213, 23.651], [4.618, 1.964, 23.654], [2.869, 0.666, 24.024], [9.798, 8.774, 18.536], [1.113, 0.709, 22.075], [2.729, 3.06, 16.4], [2.045, 0.058, 18.256], [6.367, 9.801, 22.557], [9.856, 3.771, 18.661], [9.917, 4.904, 20.397], [3.494, 0.453, 15.977], [8.117, 1.963, 23.658], [4.504, 4.556, 14.672], [-0.411, 0.122, 17.738], [6.371, 0.668, 24.032], [9.932, -0.422, 20.332], [6.131, 4.092, 16.664], [3.028, 8.875, 18.768], [2.844, -0.446, 20.485], [9.672, 1.592, 15.612], [1.033, 5.191, 18.426], [8.117, 3.556, 15.492], [4.253, 7.338, 17.948], [10.055, 1.183, 13.451], [4.701, 2.344, 15.813], [0.164, 3.029, 12.654], [6.362, 8.404, 17.752], [0.878, 2.436, 18.359], [6.597, 6.552, 13.379], [4.746, 2.252, 18.251], [7.804, 9.257, 16.03], [4.73, 4.933, 18.453], [0.63, 6.191, 16.51], [8.201, 2.312, 18.201], [9.256, 9.413, 13.88], [1.852, 3.781, 10.781], [1.32, 1.282, 16.52], [2.802, 3.605, 18.571]]}, "notes_on_the_results": {"known_limit": "Where our DFT code holds a lanthanide's 4f shell in the core, it uses pslibrary's PAW files with an added f projector. That projector was set by agreement with VASP, so a repeat in VASP isn't wholly independent. "}, "run_times": ["melt and quench of 2 cells with the learned potential PET-MAD, 64 runs (164 atoms): 2,102 to 5,793 s each on 4 vCPUs (AMD EPYC, Intel Xeon).", "r²SCAN relaxation in our DFT code, 128 runs (164 atoms): 162 to 1,256 s each on 16 vCPUs (AMD EPYC, Intel Xeon).", "HSE06 single point in our DFT code, 4 runs (164 atoms): 432 to 1,277 s each on 16 vCPUs (AMD EPYC, Intel Xeon)."]}